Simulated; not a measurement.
{"material": "VPt₃ on CdSe(000-1)", "family": "metallic compounds on III–V and II–VI semiconductors", "design": {"semiconductor": "CdSe", "face": "(000-1)", "contact": "VPt3"}, "name": "VPt₃ on CdSe(000-1)", "semiconductor": "CdSe", "semiconductor_face": "(000-1)", "contact": "VPt3", "contact_structure": "relaxed from COD 2311011", "contact_space_group": "I4/mmm", "spin": "none, so any magnetic order is left out", "terminating_element": null, "segregated_element": null, "method": "Periodic cells of alternating semiconductor and contact, each with two interfaces and its own orientation of the contact, which takes the strain. The learned potential PET-MAD chose each cell's endings and arrangement. Our DFT code then relaxed all but the semiconductor's middle in r²SCAN (PAW, 480 eV). A barrier joins r²SCAN's Fermi level to the bulk's HSE06 band edges through the electrostatic potential in that middle, with spin–orbit coupling in the valence edge. It is the named face's, and the interface energy is the mean of that face's and the opposite one's. The interface energy is against the bulk semiconductor and the strained contact, whose strain energy is the learned potential's, at the chemical potentials given, which are in the middle of any range that is left free, and against the pure element for any added atoms. That with no reservoir has each cell at the potentials that favour it least, of those that the two crystals allow. A relaxation has settled once its forces are under 0.12 eV/Å and the next step promises under 0.03 eV, or once they are under 0.35 eV/Å and two steps have gained under 0.03 eV.", "check_against_measurements": {"summary": "This method failed its comparison with measurements on such contacts. Against 47 published barriers of cleanly laid contacts on III–V crystals, nearly all pure metals and two on an antimony-covered face, it was 0.30 eV off (root mean square), and 0.19 eV too low on average. The difference between two contacts on one crystal was 0.22 eV off, which is worse than the 0.17 eV of predicting none, though the difference between two semiconductors under one metal did beat that. These compounds, the ordered alloys and interface energies are unchecked. So these values are this method's, and aren't known to be a real contact's.", "properties": {}}, "notes": ["with one cell, the barrier is that of the arrangement found, and another search could give a different one", "on this polar face the barrier is rough, as the potential's slope in the semiconductor's middle is followed in a straight line to the face", "every interface is clean and at 0 K; the search lets the outer 3 to 4 Å of each crystal mix, which for a reactive metal can take up most or all of the contact, as that may be only 11 Å thick", "the search is short and can miss the lowest arrangement, and the barriers have no image lowering or band bending", "the k-mesh is shifted to leave out the zone's centre, so states at a band's very edge aren't sampled; a negative barrier means that the Fermi level lies in the band, and its size is rough", "VASP supplied the band edges' small steps from the k-mesh to the true extrema, and the spin–orbit shift", "the search could add or remove outer atoms, so the element that meets the contact needn't be the one that usually ends this face", "the comparison with measurements above has no II–VI crystal; in a separate one, electron barriers on ZnS, ZnTe and CdTe were nearly 0.4 eV too low"], "caution": "Some of these results are doubtful; see the notes after them.", "electron_barrier_eV": 0.67, "hole_barrier_eV": 0.75, "hse06_band_gap_eV": 1.41, "interface_energy_J_per_m2": 1.04, "interface_energy_with_no_reservoir_J_per_m2": 1.48, "values_are": "means over the cells", "cells_without_a_result": 0, "barrier_standard_error_eV": 0.14, "barrier_standard_error_is": "from the 0.14 eV by which such a contact's cells usually scatter", "chemical_potentials_against_the_elements_eV": {"Cd": -0.76, "Se": -0.76, "V": -0.98, "Pt": -0.33}, "cells": [{"contact_face": "(101)", "contact_strains_percent": [-0.4, -2.6], "area_angstrom2": 65.4, "formula": "Cd27Pt44Se30V16", "electron_barrier_eV": 0.67, "hole_barrier_eV": 0.75, "interface_energy_J_per_m2": 1.04, "rough_electron_barrier_at_the_opposite_face_eV": -0.6, "depth_of_the_deepest_atom_whose_bonding_differs_from_the_bulks_angstrom": 3.5, "k_mesh": [4, 4, 1], "largest_force_eV_per_angstrom": 0.087, "relaxation_settled": true, "thickest_mixed_layer_angstrom": 0.0, "contact_atoms": 60, "contact_atoms_over_3.6_angstrom_from_the_semiconductors": 37, "structure_from_the_learned_potential": {"lattice_angstrom": [[6.519, 3.764, 0.0], [-4.346, 7.528, 0.0], [-4.68, 2.222, 39.026]], "species": ["Pt", "Pt", "Pt", "Pt", "Pt", "Pt", "Pt", "Pt", "V", "V", "V", "V", "Pt", "Pt", "Pt", "Pt", "Se", "Se", "Se", "Se", "Cd", "Cd", "Cd", "Cd", "Se", "Se", "Se", "Se", "Cd", "Cd", "Cd", "Cd", "Se", "Se", "Se", "Se", "Cd", "Cd", "Cd", "Cd", "Se", "Se", "Se", "Se", "Cd", "Cd", "Cd", "Cd", "Se", "Se", "Se", "Se", "Cd", "Cd", "Cd", "Cd", "Se", "Se", "Se", "Se", "Cd", "Cd", "Cd", "Cd", "Se", "Se", "Se", "Se", "Cd", "Cd", "Cd", "Se", "Se", "Pt", "Pt", "Pt", "Pt", "V", "V", "V", "V", "Pt", "Pt", "Pt", "Pt", "Pt", "Pt", "Pt", "Pt", "Pt", "Pt", "Pt", "Pt", "V", "V", "V", "V", "Pt", "Pt", "Pt", "Pt", "Pt", "Pt", "Pt", "Pt", "Pt", "Pt", "Pt", "Pt", "V", "V", "V", "V", "Pt", "Pt", "Pt", "Pt"], "cartesian_positions_angstrom": [[0.43, 8.901, -15.729], [-2.83, 7.024, -15.725], [4.237, 6.081, -15.718], [0.967, 4.192, -15.713], [2.963, 8.286, -14.716], [-0.294, 6.403, -14.715], [3.496, 3.574, -14.714], [0.247, 1.701, -14.701], [1.641, 10.578, -14.129], [2.182, 5.865, -14.11], [-1.616, 8.694, -14.101], [-1.086, 3.984, -14.086], [-2.381, 6.271, -13.067], [4.653, 5.306, -13.061], [0.865, 8.165, -13.068], [1.404, 3.465, -13.038], [1.995, 10.053, -11.807], [-0.77, 3.324, -11.754], [-1.225, 8.036, -11.753], [2.524, 5.294, -11.745], [2.149, 3.851, -9.358], [-2.092, 3.703, -9.308], [6.537, 3.683, -9.269], [-0.056, 7.612, -9.252], [2.219, 8.678, -8.452], [2.089, 1.356, -8.454], [4.389, 4.962, -8.448], [-0.01, 5.099, -8.457], [2.173, 8.782, -5.757], [2.173, 1.255, -5.757], [4.346, 5.018, -5.757], [0.0, 5.018, -5.757], [4.346, 7.528, -4.877], [0.0, 7.528, -4.877], [0.0, 0.0, -4.877], [2.173, 3.764, -4.877], [4.346, 7.528, -2.212], [0.0, 7.528, -2.212], [0.0, 0.0, -2.212], [2.173, 3.764, -2.212], [2.173, 8.782, -1.332], [2.173, 1.255, -1.332], [4.346, 5.018, -1.332], [0.0, 5.018, -1.332], [2.173, 8.782, 1.332], [2.173, 1.255, 1.332], [4.346, 5.018, 1.332], [0.0, 5.018, 1.332], [4.346, 7.528, 2.212], [0.0, 7.528, 2.212], [0.0, 0.0, 2.212], [2.173, 3.764, 2.212], [4.346, 7.528, 4.877], [0.0, 7.528, 4.877], [0.0, 0.0, 4.877], [2.173, 3.764, 4.877], [2.173, 8.782, 5.757], [2.173, 1.255, 5.757], [4.346, 5.018, 5.757], [0.0, 5.018, 5.757], [2.239, 8.676, 8.403], [2.188, 1.28, 8.4], [4.319, 5.087, 8.422], [-0.091, 4.972, 8.444], [-2.179, 3.74, 9.386], [-4.343, 7.482, 9.175], [-0.017, 7.556, 9.343], [2.168, 3.767, 9.35], [-4.148, 7.204, 11.735], [-0.382, 8.248, 11.852], [2.403, 3.368, 11.977], [2.842, 6.35, 12.24], [-0.399, 4.47, 12.246], [4.703, 3.002, 13.529], [1.569, 1.197, 13.533], [-2.497, 4.325, 13.561], [0.734, 6.256, 13.558], [3.314, 5.554, 14.481], [0.055, 3.669, 14.484], [-3.752, 6.506, 14.536], [-0.497, 8.39, 14.628], [-0.741, 1.281, 15.084], [2.512, 3.182, 15.158], [-1.274, 5.949, 15.263], [2.003, 7.841, 15.262], [1.252, 5.355, 16.167], [-1.999, 3.455, 16.163], [0.721, 10.087, 16.2], [-2.578, 8.182, 16.201], [-3.286, 5.691, 17.104], [0.515, 2.862, 17.099], [-0.03, 7.582, 17.104], [3.783, 4.748, 17.099], [-0.259, 0.455, 18.022], [-0.8, 5.152, 17.997], [2.998, 2.34, 17.998], [2.463, 7.036, 17.998], [1.151, 9.298, 18.853], [-1.565, 2.712, 18.837], [-2.108, 7.417, 18.853], [1.694, 4.594, 18.836], [-2.859, 4.951, 19.739], [0.946, 2.13, 19.743], [0.401, 6.831, 19.736], [4.201, 4.01, 19.742], [-4.151, 7.192, 20.648], [-0.348, 4.367, 20.645], [-0.89, 9.074, 20.651], [2.91, 6.248, 20.644], [-1.105, 1.919, 21.464], [-1.651, 6.624, 21.469], [2.155, 3.801, 21.47], [1.611, 8.507, 21.465], [4.633, 3.276, 22.393], [-2.434, 4.21, 22.392], [1.372, 1.384, 22.394], [0.821, 6.102, 22.385]]}, "structure_relaxed_in_r2scan": {"lattice_angstrom": [[6.519, 3.764, 0.0], [-4.346, 7.528, 0.0], [-4.707, 2.259, 39.01]], "species": ["Pt", "Pt", "Pt", "Pt", "Pt", "Pt", "Pt", "Pt", "V", "V", "V", "V", "Pt", "Pt", "Pt", "Pt", "Se", "Se", "Se", "Se", "Cd", "Cd", "Cd", "Cd", "Se", "Se", "Se", "Se", "Cd", "Cd", "Cd", "Cd", "Se", "Se", "Se", "Se", "Cd", "Cd", "Cd", "Cd", "Se", "Se", "Se", "Se", "Cd", "Cd", "Cd", "Cd", "Se", "Se", "Se", "Se", "Cd", "Cd", "Cd", "Cd", "Se", "Se", "Se", "Se", "Cd", "Cd", "Cd", "Cd", "Se", "Se", "Se", "Se", "Cd", "Cd", "Cd", "Se", "Se", "Pt", "Pt", "Pt", "Pt", "V", "V", "V", "V", "Pt", "Pt", "Pt", "Pt", "Pt", "Pt", "Pt", "Pt", "Pt", "Pt", "Pt", "Pt", "V", "V", "V", "V", "Pt", "Pt", "Pt", "Pt", "Pt", "Pt", "Pt", "Pt", "Pt", "Pt", "Pt", "Pt", "V", "V", "V", "V", "Pt", "Pt", "Pt", "Pt"], "cartesian_positions_angstrom": [[0.436, 8.907, -15.694], [-2.824, 7.03, -15.694], [4.24, 6.088, -15.692], [0.97, 4.197, -15.676], [2.974, 8.288, -14.711], [-0.288, 6.406, -14.706], [3.497, 3.573, -14.704], [0.252, 1.703, -14.694], [1.628, 10.606, -14.128], [2.178, 5.89, -14.118], [-1.625, 8.718, -14.104], [-1.093, 4.012, -14.096], [-2.376, 6.27, -13.058], [4.655, 5.312, -13.056], [0.885, 8.169, -13.059], [1.403, 3.465, -13.023], [1.996, 10.072, -11.797], [-0.785, 3.353, -11.751], [-1.221, 8.048, -11.75], [2.52, 5.326, -11.739], [2.127, 3.82, -9.426], [-2.096, 3.682, -9.308], [6.524, 3.666, -9.266], [-0.064, 7.588, -9.273], [2.216, 8.658, -8.433], [2.082, 1.342, -8.436], [4.367, 4.936, -8.433], [-0.006, 5.083, -8.438], [2.173, 8.782, -5.757], [2.173, 1.255, -5.757], [4.346, 5.018, -5.757], [0.0, 5.018, -5.757], [4.346, 7.528, -4.877], [0.0, 7.528, -4.877], [0.0, 0.0, -4.877], [2.173, 3.764, -4.877], [4.346, 7.528, -2.212], [0.0, 7.528, -2.212], [0.0, 0.0, -2.212], [2.173, 3.764, -2.212], [2.173, 8.782, -1.332], [2.173, 1.255, -1.332], [4.346, 5.018, -1.332], [0.0, 5.018, -1.332], [2.173, 8.782, 1.332], [2.173, 1.255, 1.332], [4.346, 5.018, 1.332], [0.0, 5.018, 1.332], [4.346, 7.528, 2.212], [0.0, 7.528, 2.212], [0.0, 0.0, 2.212], [2.173, 3.764, 2.212], [4.346, 7.528, 4.877], [0.0, 7.528, 4.877], [0.0, 0.0, 4.877], [2.173, 3.764, 4.877], [2.173, 8.782, 5.757], [2.173, 1.255, 5.757], [4.346, 5.018, 5.757], [0.0, 5.018, 5.757], [2.234, 8.688, 8.417], [2.189, 1.283, 8.412], [4.316, 5.085, 8.44], [-0.08, 4.979, 8.466], [-2.179, 3.746, 9.36], [-4.345, 7.492, 9.17], [-0.016, 7.554, 9.337], [2.17, 3.764, 9.362], [-4.149, 7.202, 11.732], [-0.355, 8.194, 11.87], [2.419, 3.34, 12.003], [2.87, 6.329, 12.245], [-0.396, 4.441, 12.25], [4.725, 2.971, 13.545], [1.588, 1.162, 13.546], [-2.48, 4.296, 13.586], [0.766, 6.203, 13.588], [3.343, 5.518, 14.497], [0.074, 3.626, 14.498], [-3.746, 6.492, 14.493], [-0.483, 8.367, 14.613], [-0.734, 1.272, 15.091], [2.524, 3.161, 15.163], [-1.268, 5.95, 15.265], [2.003, 7.837, 15.266], [1.264, 5.338, 16.182], [-1.986, 3.442, 16.168], [0.734, 10.088, 16.214], [-2.583, 8.173, 16.215], [-3.284, 5.69, 17.112], [0.513, 2.865, 17.103], [-0.029, 7.581, 17.111], [3.783, 4.754, 17.103], [-0.259, 0.451, 18.025], [-0.801, 5.159, 17.984], [2.999, 2.337, 17.984], [2.455, 7.039, 17.983], [1.144, 9.309, 18.858], [-1.572, 2.725, 18.84], [-2.112, 7.429, 18.858], [1.688, 4.606, 18.836], [-2.864, 4.962, 19.743], [0.939, 2.148, 19.742], [0.396, 6.842, 19.741], [4.192, 4.026, 19.741], [-4.159, 7.207, 20.641], [-0.354, 4.383, 20.639], [-0.9, 9.092, 20.643], [2.9, 6.262, 20.638], [-1.123, 1.951, 21.469], [-1.667, 6.652, 21.472], [2.134, 3.833, 21.487], [1.594, 8.536, 21.471], [4.618, 3.31, 22.383], [-2.449, 4.238, 22.384], [1.355, 1.416, 22.385], [0.806, 6.133, 22.384]]}}], "notes_on_the_results": {"notes": ["in cell 1 the two interfaces together are rich in the semiconductor's anions, as the search could choose among a face's endings and add atoms; a real contact with fewer to draw on could have another barrier", "the search could add or remove atoms at the chemical potentials given, as if from a reservoir, and the interface energy includes what that gained; had the two crystals been their only source, with pure elements left over, the same cells would give 1.48 J/m², or less if those elements reacted in turn", "the calculated gap is 0.2 to 0.4 eV narrower than the measured one"]}, "run_times": ["structure search with the learned potential PET-MAD, 2 runs (117 to 152 atoms): 690 to 1,054 s each on 16 vCPUs (AMD EPYC).", "r²SCAN relaxation in our DFT code (117 atoms): 165 s on 16 vCPUs (AMD EPYC).", "r²SCAN single point in our DFT code (117 atoms): 1,014 s on 16 vCPUs (AMD EPYC)."]}